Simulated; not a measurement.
{"reaction": "Mn(guan)2 → Mn(guan) + guan", "what": "Loss of guan from bis(N,N'-diisopropyl-2-dimethylamidoguanidinato)manganese as a radical, in the gas", "ligands": {"guan": "N,N'-diisopropyl-2-dimethylamidoguanidinato"}, "about": "Each species is calculated as one uncharged molecule in vacuum, in its lowest form found, whatever its form in a real solid, liquid or vapour. Molecules are chosen to fill series, and some have never been made.", "series": ["Loss of guan from M(guan)2 as a radical, in the gas", "Loss of X from MnX2 as a radical, in the gas"], "method": {"program": "The DFT code, in Gaussian basis sets, with all electrons and scalar relativity (X2C).", "structures": "Shapes, conformers and spins were searched with the learned potential OrbMol-v2. The lowest few of each spin were then relaxed in PBE0-D3(BJ), which also gave the harmonic vibrations. That used x2c-TZVPPall on C and H, and the energies' basis on other atoms.", "energies": "Single points on those structures, each with a search for lower electronic states, in x2c-TZVPPall (quadruple zeta from K on) with added diffuse functions, and with no counterpoise correction. Open shells are unrestricted, and so is a singlet where that lowers it. Each species has the spin that is lowest in ωB97M-V, which is the main method. ωB97M(2) is a double hybrid. Its second-order term can fail badly for a partly filled d shell, above all in the first row.", "thermal_terms": "An ideal gas at 1 bar, of rigid rotors with PBE0-D3(BJ)'s unscaled harmonic vibrations. The entropy of modes under about 100 cm⁻¹ is damped by Grimme's formula. Only one conformer counts, so entropies and free energies of floppy molecules are rough. All the methods share these terms, and the spin–orbit shift.", "charges_and_bond_orders": "Intrinsic charges and spin populations come from the DFT code's own form of intrinsic atomic orbitals, and bond orders are Wiberg–Mayer indices in similar orbitals.", "spin_orbit_coupling": "Only degenerate radicals' first-order lowering is counted, from their PBE0 orbitals, or for a free atom from the DFT code's built-in PBE atom."}, "check_against_measurements": "This reaction counts as unchecked, as the check had too few cases like it. On 30 measured transition metals' bond enthalpies (nearly all to F, Cl or methyl, and none of them to Zr or Hf), ωB97M-V is off by a mean of 18 kJ/mol (4.8%), and passes the marks that were set beforehand.", "check_of_the_search": "Of 139 random reactions that were searched again, with 2.5 times the effort and other random starts, 0 of 263 species and 2 of 32 saddles came out over 4 kJ/mol lower. The largest fall in a barrier was 41 kJ/mol (13%). The reaction enthalpies moved by a mean of 0.1 kJ/mol (0.04%). That leaves out 1 whose repeat hadn't ended.", "products_less_reactants": {"enthalpy_at_298_K_kJ_per_mol": {"ωB97M-V": 400.4, "PBE0-D3(BJ)": 375.0, "r²SCAN-D4": 361.1, "ωB97M(2)": 386.0}, "agreement": "The 4 values agree on its sign. They span 39 kJ/mol, or 10% of ωB97M-V's.", "its_parts_kJ_per_mol": {"ωB97M-V electronic energy": 408.9, "spin–orbit shift": 0.0, "PBE0-D3(BJ) zero-point energy": -7.6, "heating to 298 K": -0.8}, "PBE0-D3(BJ)_entropy_at_298_K_J_per_mol_K": 226, "ωB97M-V_Gibbs_energy_at_1_bar_kJ_per_mol": {"298 K": 333, "500 K": 285, "700 K": 236}, "D3(BJ)_dispersion's_part_of_PBE0's_value_kJ_per_mol": 35.7}, "the_broken_bond_in_PBE0-D3(BJ)": {"ligand": "guan", "binds": "by 2 of its 2 possible donor atoms", "distances_Å": {"Mn–N": [2.108, 2.111]}, "sum_of_those_bonds'_orders": 0.63, "ligand's_intrinsic_charge_e": -0.64, "ligand's_Bader_charge_e": -0.7, "electronic_energy_to_part_the_unrelaxed_fragments_kJ_per_mol": 451, "their_relaxation_afterwards_kJ_per_mol": {"the rest": -1, "the ligand": -68}}, "ceilings_on_the_rate": {"method": "A rough ceiling, as no path was searched: the equilibrium constant, times the rate at which the two products would rejoin if every collision of hard spheres 5 Å across did so, and at most kT/h. A barrier to rejoining, a change of spin or the need to line up makes the real rate lower, perhaps by powers of ten. It's the forward rate alone, in the high-pressure limit, so a small molecule at a reactor's pressure can be far slower, and a surface far faster. The rates aren't checked against measurements, and an error of 10 kJ/mol changes one 8-fold at 300 °C. The methods share their entropies, whose error can be tenfold too, and isn't in the spread.", "200 °C": {"log10_of_the_rate_per_s": {"ωB97M-V": -22.5, "PBE0-D3(BJ)": -19.7, "r²SCAN-D4": -18.2, "ωB97M(2)": -21.0}, "spread_across_methods_in_powers_of_ten": 4.3, "in_ωB97M-V": {"set_by": "the products' parting", "ΔH_kJ_per_mol": 398, "log10_of_the_prefactor_of_exp(−ΔH/RT)_per_s": 21.4}}, "300 °C": {"log10_of_the_rate_per_s": {"ωB97M-V": -14.8, "PBE0-D3(BJ)": -12.5, "r²SCAN-D4": -11.2, "ωB97M(2)": -13.5}, "spread_across_methods_in_powers_of_ten": 3.6, "in_ωB97M-V": {"set_by": "the products' parting", "ΔH_kJ_per_mol": 397, "log10_of_the_prefactor_of_exp(−ΔH/RT)_per_s": 21.4}}, "400 °C": {"log10_of_the_rate_per_s": {"ωB97M-V": -9.3, "PBE0-D3(BJ)": -7.4, "r²SCAN-D4": -6.3, "ωB97M(2)": -8.2}, "spread_across_methods_in_powers_of_ten": 3.1, "in_ωB97M-V": {"set_by": "the products' parting", "ΔH_kJ_per_mol": 396, "log10_of_the_prefactor_of_exp(−ΔH/RT)_per_s": 21.4}}}, "species": [{"species": "Mn(guan)2", "name": "bis(N,N'-diisopropyl-2-dimethylamidoguanidinato)manganese", "formula": "C18H40MnN6", "spin": "sextet", "⟨S²⟩_in_ωB97M-V": 8.756, "spins_tried": ["doublet", "quartet", "sextet"], "starts_relaxed": {"by the learned potential": 82, "by DFT, until clearly higher": 6}, "in_PBE0-D3(BJ)": {"bonds_to_the_centre": [{"ligand": "guan", "count": 2, "binds": "by 2 of its 2 possible donor atoms", "distances_Å": {"Mn–N": [2.108, 2.111]}, "sum_of_those_bonds'_orders": 0.63, "ligand's_intrinsic_charge_e": -0.64}], "angles_degrees": {"N–Mn–N": [64, 135, 137, 138]}, "centre's_charge_e": {"intrinsic": 1.29, "Bader": 1.39}, "centre's_intrinsic_spin_population": 4.76, "dipole_moment_D": 0.27, "highest_filled_level_eV": -5.39, "orbital_gap_eV": 5.11, "zero_point_energy_kJ_per_mol": 1520.1, "entropy_at_298_K_J_per_mol_K": 839, "strongest_harmonic_infrared_bands_[cm⁻¹,km/mol]": [[1527, 1167], [1569, 660], [3003, 350], [3042, 263], [3118, 212]], "atoms_Å": "Mn 0.000 0.000 0.000; C 2.588 1.669 -2.648; C 2.823 0.542 -1.649; C 3.364 1.093 -0.341; N 1.613 -0.197 -1.349; C 0.807 -0.714 -2.276; N 1.232 -1.133 -3.518; C 0.473 -0.840 -4.704; C 2.548 -1.665 -3.731; N -0.467 -0.806 -1.891; C -1.352 -1.843 -2.380; C -2.775 -1.477 -1.999; C -0.966 -3.206 -1.816; H 3.509 2.229 -2.828; H 2.231 1.288 -3.606; H 1.836 2.362 -2.263; H 3.598 -0.117 -2.061; H 4.306 1.623 -0.494; H 2.646 1.793 0.098; H 3.527 0.288 0.377; H 1.083 -0.256 -5.404; H 0.145 -1.748 -5.224; H -0.401 -0.247 -4.443; H 2.487 -2.507 -4.428; H 3.247 -0.930 -4.154; H 2.953 -2.034 -2.790; H -1.314 -1.919 -3.472; H -3.484 -2.235 -2.339; H -2.865 -1.390 -0.912; H -3.055 -0.516 -2.433; H -1.625 -3.992 -2.191; H 0.060 -3.460 -2.088; H -1.033 -3.196 -0.725; C -2.161 -2.069 2.356; C -0.738 -1.682 2.741; C 0.235 -2.808 2.438; N -0.306 -0.500 2.025; C -0.808 0.711 2.277; N -1.267 1.072 3.525; C -0.540 0.725 4.716; C -2.347 2.001 3.697; N -0.829 1.514 1.215; C -0.743 2.959 1.291; C -0.641 3.491 -0.128; C 0.441 3.432 2.126; H -2.855 -1.253 2.571; H -2.494 -2.955 2.902; H -2.218 -2.287 1.287; H -0.725 -1.521 3.825; H -0.052 -3.729 2.950; H 0.258 -3.009 1.363; H 1.246 -2.537 2.745; H -0.264 1.635 5.264; H 0.376 0.203 4.448; H -1.125 0.092 5.393; H -2.989 1.659 4.515; H -2.948 2.040 2.791; H -2.007 3.017 3.941; H -1.654 3.389 1.727; H -1.485 3.149 -0.728; H -0.620 4.583 -0.141; H 0.276 3.128 -0.601; H 1.373 3.042 1.710; H 0.367 3.086 3.159; H 0.501 4.523 2.137"}}, {"species": "Mn(guan)", "name": "(N,N'-diisopropyl-2-dimethylamidoguanidinato)manganese", "formula": "C9H20MnN3", "spin": "septet", "⟨S²⟩_in_ωB97M-V": 12.003, "spins_tried": ["singlet", "triplet", "quintet", "septet"], "electronic_energies_of_other_low_spins_over_this_one_kJ_per_mol": {"broken-symmetry quintet (a mixture of spins, with ⟨S²⟩ = 6.84 in ωB97M-V)": {"ωB97M-V": 27.8, "PBE0-D3(BJ)": 61.5, "r²SCAN-D4": 71.3, "ωB97M(2)": 62.7}}, "starts_relaxed": {"by the learned potential": 68, "by DFT, until clearly higher": 5}, "in_PBE0-D3(BJ)": {"bonds_to_the_centre": [{"ligand": "guan", "count": 1, "binds": "by 2 of its 2 possible donor atoms", "distances_Å": {"Mn–N": [2.107, 2.111]}, "sum_of_those_bonds'_orders": 0.62, "ligand's_intrinsic_charge_e": -0.73}], "angles_degrees": {"N–Mn–N": [64]}, "centre's_charge_e": {"intrinsic": 0.73, "Bader": 0.67}, "centre's_intrinsic_spin_population": 5.7, "dipole_moment_D": 3.92, "highest_filled_level_eV": -4.15, "orbital_gap_eV": 3.15, "zero_point_energy_kJ_per_mol": 760.1, "entropy_at_298_K_J_per_mol_K": 553, "strongest_harmonic_infrared_bands_[cm⁻¹,km/mol]": [[1223, 98], [1446, 92], [1516, 448], [1573, 352], [3119, 150]], "atoms_Å": "Mn 0.000 0.000 0.000; C 2.771 -2.529 1.312; C 2.119 -2.519 -0.066; C 0.912 -3.440 -0.095; N 1.681 -1.192 -0.457; C 2.476 -0.118 -0.454; N 3.830 -0.166 -0.683; C 4.426 -1.165 -1.528; C 4.750 0.650 0.065; N 1.831 1.022 -0.211; C 2.263 2.308 -0.716; C 1.375 2.728 -1.882; C 2.217 3.348 0.393; H 3.077 -3.539 1.592; H 3.652 -1.886 1.341; H 2.065 -2.166 2.064; H 2.844 -2.923 -0.783; H 1.194 -4.464 0.158; H 0.450 -3.439 -1.083; H 0.160 -3.106 0.627; H 5.207 -0.698 -2.135; H 3.675 -1.575 -2.200; H 4.885 -1.985 -0.962; H 5.454 0.012 0.613; H 4.206 1.253 0.787; H 5.334 1.314 -0.583; H 3.288 2.243 -1.095; H 1.425 1.994 -2.689; H 0.334 2.804 -1.556; H 1.677 3.699 -2.282; H 1.202 3.424 0.789; H 2.516 4.332 0.026; H 2.874 3.073 1.221"}}, {"species": "guan", "name": "the neutral radical of the N,N'-diisopropyl-2-dimethylamidoguanidinato ligand", "formula": "C9H20N3", "smiles": "CC(C)[N]C(=NC(C)C)N(C)C", "spin": "doublet", "⟨S²⟩_in_ωB97M-V": 0.786}], "run_times": ["search over shapes, conformers and spins, with the learned potential OrbMol-v2, 3 runs (32 to 65 atoms): 173 to 869 s each on 4 vCPUs (AMD EPYC, Intel Xeon).", "PBE0-D3(BJ) relaxations and vibrations, in the DFT code (65 atoms): 5,605 s on 32 vCPUs (AMD EPYC).", "single points in four functionals, with PBE0's charges and bond orders, in the DFT code (65 atoms): 870 s on 32 vCPUs (AMD EPYC).", "PBE0-D3(BJ) relaxations and vibrations, in the DFT code, 2 runs (32 to 33 atoms): 231 to 2,344 s each on 16 vCPUs (AMD EPYC).", "single points in four functionals, with PBE0's charges and bond orders, in the DFT code, 3 runs (32 to 33 atoms): 90 to 704 s each on 16 vCPUs (AMD EPYC).", "PBE0-D3(BJ) single points of the two unrelaxed fragments, in the DFT code (33 atoms): 26 s on 16 vCPUs (AMD EPYC)."]}